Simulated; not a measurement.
{"formula": "Ba2FeTiO6", "space_group": "Fm-3m", "property": "band gap", "method": {"name": "HSE06, without phonons or spin–orbit coupling", "program": "dft", "known_error": "In our tests on 44 magnetic insulators of 3d metals, HSE06 missed the measured gap, mostly an edge of absorption, by 0.7 eV on average, and was usually too wide."}, "notes": ["The least direct gap is taken within one spin.", "Whether the gap is direct is judged in the zone of the magnetic cell, which is twice as large as the crystal's primitive cell and folds its bands.", "The remaining notes are on the crystal's structure and ground state.", "r²SCAN+U can choose the wrong magnetic order, or give one to a crystal that really has none."], "caution": "The crystal's structure or ground state is in some doubt; see the notes after the results.", "values": {"band_gap_eV": 1.61, "gap_type": "between opposite spins", "least_direct_gap_eV": 1.81, "sizes_of_the_largest_moments_within_atomic_spheres_μB": {"Fe": 4.06}}, "structure": {"cell": {"a": 7.977}, "sites": [["Ba", "8c", 0.25, 0.25, 0.25], ["Fe", "4a", 0, 0, 0], ["Ti", "4b", 0.5, 0.5, 0.5], ["O", "24e", 0.249, 0, 0]], "relaxed_in": "r²SCAN+U (U = 2.5 eV on Fe and 1.4 eV on Ti)", "starting_structure": "a calculated one from the Alexandria database"}, "ground_state": {"method": "r²SCAN+U", "program": "dft", "energy_above_hull_meV_per_atom": 53, "band_gap_eV": 0.66, "magnetic_order": "ferromagnetic", "kind_of_order_is_decided_in_this_method": false}, "notes_on_the_results": {"notes": ["The valence top is in the minority spin, and the conduction bottom in the other.", "The remaining notes are on the crystal's structure and ground state.", "The crystal lies 53 meV per atom above another structure of this formula, one from our own calculations in space group R3m.", "The magnetic order is undecided, since an order that lay near or below parallel spins in rougher runs has no final run on this structure.", "A distortion to a lower symmetry shifts atoms by up to 0.08 Å, which is averaged out in the structure that is given."]}, "run_times": {"this_property": ["HSE06 single point with band energies (20 atoms, 32 k-points, bands at 3 k-points, spin-polarised): 2.4 min on 16 vCPUs (Intel Xeon)."]}}